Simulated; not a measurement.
{"formula": "CoAl2Se4", "space_group": "R-3m", "property": "band gap and magnetic moments under pressure", "method": {"name": "r²SCAN+rVV10, from cells of slightly less and more volume with the shape and atoms relaxed, at 0 K", "program": "dft", "known_error": "In our tests of r²SCAN on nine mostly stiff crystals without moments, the gap's dE/d ln V was on average 1.0 eV from the measured one and its dE/dP 7 meV per GPa, though a soft crystal's error per GPa can be many times that, and those tests say nothing of a magnet's slopes."}, "notes": ["Its molecules, chains or layers are only weakly bound to one another, so the modulus, and any slope per GPa, is rough.", "The remaining notes are on the crystal's structure and ground state.", "Without a U, the gap in r²SCAN+rVV10 of a compound with moments on an open d shell can be several times too narrow.", "r²SCAN+rVV10 can choose the wrong magnetic order, or give one to a crystal that really has none.", "r²SCAN puts the magnetic metals Cr, Fe and Co too low in energy beside many of their compounds, so this crystal's energy above the hull may be too high."], "caution": "The crystal's structure or ground state is in some doubt; see the notes after the results.", "values": {"gap_slope_with_pressure_meV_per_GPa": -43.9, "gap_slope_with_log_volume_eV": 1.56, "least_direct_gap_slope_with_log_volume_eV": 1.52, "log_moment_slope_with_log_volume": 0.12, "hydrostatic_bulk_modulus_GPa": 35.4}, "structure": {"cell": {"a": 3.796, "c": 38.435}, "sites": [["Co", "3a", 0, 0, 0], ["Al", "6c", 0, 0, 0.2388], ["Se", "6c", 0, 0, 0.1229], ["Se", "6c", 0, 0, 0.2989]], "relaxed_in": "r²SCAN+rVV10", "starting_structure": "a calculated one from the Alexandria database"}, "ground_state": {"method": "r²SCAN+rVV10", "program": "dft", "energy_above_hull_meV_per_atom": 42, "band_gap_eV": 0.6, "magnetic_order": "antiferromagnetic", "kind_of_order_is_decided_in_this_method": false}, "notes_on_the_results": {"notes": ["With 2% less and more volume (steps of 0.02 in ln V), and the shape and atoms relaxed, in the same magnetic order, the pressure changes by +0.80 and −0.62 GPa, which is a bulk modulus of 35.4 GPa. Each 1% of volume changes a by 0.20% and c by 0.60%.", "The r²SCAN+rVV10 gap changes by −33 meV when squeezed and by +30 meV when stretched, so dE/d ln V is 1.56 eV and dE/dP is −43.9 meV per GPa.", "The least direct gap changes by −32 meV when squeezed and by +29 meV when stretched, so its dE/d ln V is 1.52 eV and its dE/dP is −43.0 meV per GPa.", "The integral of the spin density's size, which is 0.40 μB per atom, changes by −0.24% when squeezed and by +0.22% when stretched, so d ln m/d ln V is 0.12.", "The remaining notes are on the crystal's structure and ground state.", "The magnetic order is undecided, since the states that were compared may fill their orbitals differently.", "In its magnetic order, a distortion strains the crystal by up to 0.5% and shifts atoms by up to 0.02 Å, which is averaged out in the structure that is given."]}, "run_times": {"this_property": ["r²SCAN+rVV10 relaxation in a fixed cell, 9 runs (28 atoms, 75 k-points, spin-polarised): from 44 s (1 step) to 2.8 min (4 steps) on 16 vCPUs, summing to 13 min.", "r²SCAN+rVV10 single point with band energies, 3 runs (28 atoms, 75 k-points, bands at 26 k-points, spin-polarised): 62 to 79 s each on 16 vCPUs (Intel Xeon), summing to 3.5 min.", "Together these used 4.5 vCPU-hours."]}}